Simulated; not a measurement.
{"conductor": "Mo (bcc)", "boundary": "Σ79 (11 1 6)[11-2] symmetric tilt boundary", "disorientation_deg": 34.0, "series": ["The resistance of grain boundaries in Mo (bcc): symmetric tilt about [11-2]", "The resistance of the Σ79 (11 1 6)[11-2] symmetric tilt boundary in cubic conductors"], "method": "Landauer transmission at zero bias between two semi-infinite perfect crystals, from plane-wave PAW DFT in our DFT code, in r²SCAN, PBEsol and LAK (the meta-GGA of Lebeda, Aschebrock and Kümmel), all on one structure. The junction's potential comes from a slab of 195 atoms, with about 15 Å or more of each crystal, k-points that span 38 Å or more, a Gaussian smearing of 0.1 eV and no search for lower electronic states. The program then solved that slab again with Fermi–Dirac occupations at 300 K, on k-points that it chose for an error of 1% in the resistance (168 inequivalent ones in r²SCAN, where the table of runs counts the first run's). Each crystal's potential comes from a bulk run of its own. The plane waves fade out smoothly around 450 eV in r²SCAN, 300 eV in PBEsol and 570 eV in LAK. The conductance per area, G, is averaged over the electrons' energies at 300 K, with the atoms at rest, and is summed over 458 inequivalent k-points in r²SCAN, which the program refined. With G₁ and G₂ the perfect crystals' ballistic conductances, the specific resistance is 1/G − (1/G₁ + 1/G₂)/2, a formula that takes the arriving electrons' directions to be randomised. 1 fΩ m² is 10⁻¹⁵ Ω m².", "structure_found_by": "The clean boundary is flat, ordered and at 0 K. 913 trials on interatomic potentials, ranked by the learned potential PET-MAD, proposed its forms. r²SCAN relaxed the best in a periodic bicrystal, whose boundaries are about 13 Å apart, and this is the lowest that ended soundly, or the simplest that ties with it. It was then set between two perfect crystals at r²SCAN's lattice, which were held at the offset of that bicrystal's grains, and r²SCAN relaxed the 19 Å between them again, in a slab with about 7 Å or more of each.", "tests": "On 15 ordered grain boundaries in 11 conductors, 25 Å of each crystal in the slab changed the resistance by at most 0.5%. Relaxing a region about 10 Å thicker around each of those boundaries changed its resistance by at most 2%. As a second code, SIESTA with TBtrans repeated 200 of our smaller ordered boundaries in PBEsol, on the same structures and by the same formula. Of those, 95 had a guest, and 183 were drawn at random. It gave no result on 2 more. Our DFT code's whole resistance differed from SIESTA's by a median 1.3%, and by at most 20%.", "lab_check": "This method missed its lab check. As a share of what measured polycrystals show for each boundary crossed, which is itself uncertain by up to twofold, the median resistance of clean coincidence boundaries was about 90% in Al, 20% in Cu and 20% in Ni. Against less certain measurements it was about 50% in Au and 80% in Mo. Aluminium's coherent twin resisted 9 times as much as in its one measurement, in each of two programs. Earlier studies by this method missed too, as real boundaries in bulk metals resisted more than the calculated ones.", "results": {"r²SCAN": {"specific_resistance_fOhm_m2": 0.848, "conductance_per_fOhm_m2": 0.5956, "perfect_crystal's_ballistic_conductance_per_fOhm_m2": 1.2, "percent_of_channels_reflected": 50.5, "program's_estimate_of_the_k_sum's_error_in_the_conductance_percent": 0.8}, "PBEsol": {"specific_resistance_fOhm_m2": 0.825, "conductance_per_fOhm_m2": 0.6136, "perfect_crystal's_ballistic_conductance_per_fOhm_m2": 1.24, "percent_of_channels_reflected": 50.6, "program's_estimate_of_the_k_sum's_error_in_the_conductance_percent": 0.9}, "LAK": {"specific_resistance_fOhm_m2": 0.878, "conductance_per_fOhm_m2": 0.575, "perfect_crystal's_ballistic_conductance_per_fOhm_m2": 1.16, "percent_of_channels_reflected": 50.5, "program's_estimate_of_the_k_sum's_error_in_the_conductance_percent": 0.8}}, "range_across_methods_as_percent_of_their_mean": 6.2, "resistivity_that_one_such_boundary_across_a_line_every_10_nm_would_add_uOhm_cm": {"r²SCAN": 8.48, "PBEsol": 8.25, "LAK": 8.78}, "copper_calculated_likewise": {"boundary": "Σ5 (210)[001] symmetric tilt boundary", "specific_resistance_fOhm_m2": {"r²SCAN": 0.142, "PBEsol": 0.14, "LAK": 0.146}, "this_boundary's_over_that": {"r²SCAN": 6.0, "PBEsol": 5.9, "LAK": 6.0}}, "the_boundary": {"about": "In r²SCAN, for the clean boundary in the periodic bicrystal. A bond joins atoms within 3.8 Å. An atom is disturbed if its neighbours lie, as a root mean square, over a tenth of the shortest bond from their places in either grain.", "lattice_constants_A": [3.151, 3.151, 3.151], "energy_J_m2": 2.315, "excess_volume_A3_per_A2": 0.3, "repeat's_area_A2": 62.4, "the_boundary's_plane_is": "no mirror or glide plane", "disturbed_atoms_per_nm2": 32.1, "net_bonds_missing_per_nm2": 9.6, "shortest_distances_A": {"bicrystal": {"Mo–Mo": 2.38}, "bulk": {"Mo–Mo": 2.73}}}, "its_electrons": {"method": "r²SCAN", "percent_reflected_at_0.15_eV_below_the_Fermi_level_at_it_and_0.15_eV_above": [49, 50, 52], "least_and_most_Bader_charge_e": {"between_the_crystals": {"Mo": [-0.22, 0.1]}, "in_the_lower_crystal": {"Mo": 0.01}}}, "structure": {"repeat_in_the_plane_A": [[7.7178, 0.0, 0.0], [1.2863, 8.0843, 0.0]], "lower_crystal": {"fills_the_heights_below_A": 3.273, "vectors_A": [[-7.7178, 0.0, 0.0], [-1.2863, -8.0843, 0.0], [1.2863, 2.8653, 0.2507]], "atoms_A": [["Mo", 5.124, 2.626, 6.406]]}, "atoms_between_A": [["Mo", 2.549, 0.581, 3.395], ["Mo", 3.84, 3.442, 3.647], ["Mo", 5.126, 6.307, 3.897], ["Mo", 5.125, 1.086, 4.153], ["Mo", 6.406, 3.945, 4.401], ["Mo", 7.693, 6.813, 4.653], ["Mo", 7.698, 1.593, 4.907], ["Mo", 1.264, 4.46, 5.148], ["Mo", 2.551, 7.328, 5.403], ["Mo", 2.549, 2.107, 5.661], ["Mo", 3.834, 4.974, 5.905], ["Mo", 5.12, 7.845, 6.151], ["Mo", 5.128, 2.616, 6.409], ["Mo", 6.412, 5.49, 6.659], ["Mo", 6.415, 0.271, 6.922], ["Mo", 7.693, 3.13, 7.157], ["Mo", 1.266, 6.009, 7.399], ["Mo", 1.265, 0.788, 7.675], ["Mo", 2.547, 3.652, 7.902], ["Mo", 3.825, 6.524, 8.155], ["Mo", 3.834, 1.287, 8.415], ["Mo", 5.108, 4.157, 8.636], ["Mo", 6.394, 7.033, 8.888], ["Mo", 6.417, 1.767, 9.196], ["Mo", 7.715, 4.632, 9.374], ["Mo", 1.282, 7.562, 9.694], ["Mo", 1.243, 2.337, 9.966], ["Mo", 2.531, 5.217, 10.133], ["Mo", 2.544, -0.009, 10.439], ["Mo", 3.822, 2.811, 10.586], ["Mo", 5.136, 5.747, 10.831], ["Mo", 5.135, 0.402, 11.271], ["Mo", 6.395, 3.24, 11.345], ["Mo", 7.693, 6.066, 11.442], ["Mo", 7.725, 1.11, 12.151], ["Mo", 2.639, 6.904, 12.536], ["Mo", 3.931, 4.47, 12.566], ["Mo", 2.695, 1.631, 12.584], ["Mo", 1.292, 4.032, 12.78], ["Mo", 7.775, 6.869, 13.684], ["Mo", 6.544, 3.95, 13.759], ["Mo", 5.224, 1.136, 13.872], ["Mo", 5.191, 6.232, 14.186], ["Mo", 3.848, 3.236, 14.649], ["Mo", 2.565, 0.375, 14.753], ["Mo", 2.579, 5.626, 14.97], ["Mo", 1.254, 2.757, 15.167], ["Mo", 1.317, 8.058, 15.484], ["Mo", 7.769, 5.15, 15.736], ["Mo", 6.467, 2.301, 15.968], ["Mo", 6.433, 7.533, 16.237], ["Mo", 5.172, 4.674, 16.489], ["Mo", 3.876, 1.761, 16.754], ["Mo", 3.882, 6.98, 16.975], ["Mo", 2.581, 4.127, 17.244], ["Mo", 1.3, 1.257, 17.483], ["Mo", 1.304, 6.479, 17.726], ["Mo", 7.737, 3.613, 17.979], ["Mo", 6.447, 0.748, 18.231], ["Mo", 6.456, 5.971, 18.478], ["Mo", 5.169, 3.102, 18.737], ["Mo", 3.879, 0.236, 18.994], ["Mo", 3.876, 5.457, 19.234], ["Mo", 2.593, 2.588, 19.488], ["Mo", 2.588, 7.807, 19.729], ["Mo", 1.308, 4.943, 19.99], ["Mo", 7.738, 2.081, 20.243], ["Mo", 7.741, 7.294, 20.485], ["Mo", 6.451, 4.428, 20.74], ["Mo", 5.165, 1.562, 20.99], ["Mo", 5.163, 6.782, 21.236], ["Mo", 3.88, 3.918, 21.492], ["Mo", 2.592, 1.055, 21.745], ["Mo", 2.593, 6.274, 21.996], ["Mo", 1.305, 3.412, 22.248]], "upper_crystal": {"fills_the_heights_above_A": 22.369, "vectors_A": [[7.7178, 0.0, 0.0], [1.2863, 8.0843, 0.0], [-1.2863, -2.8653, 0.2507]], "atoms_A": [["Mo", 3.88, 5.458, 19.236]]}}, "run_times": ["r²SCAN relaxation between two leads, in our DFT code (131 atoms): 16 s on one H200.", "r²SCAN transmission in our DFT code (195 atoms): 2,519 s on one H200.", "PBEsol transmission in our DFT code (195 atoms): 549 s on one H200.", "LAK transmission in our DFT code (195 atoms): 4,522 s on one H200."]}